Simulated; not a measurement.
{"material": "amorphous Al₂Ba₂O₅ on monolayer MoS₂", "family": "amorphous insulators on monolayer channels", "design": {"channel": "MoS2", "host": "Al", "guest": "Ba", "share": 0.5, "nitrogen": 0}, "what": "one periodic stack of amorphous Al₂Ba₂O₅ and monolayer MoS₂, with two interfaces", "formula": "Al26Ba26Mo12H8O69S24", "method": "A stack is periodic, with one perfect trigonal prismatic sheet of 12 formula units between the two faces of a film of the insulator. The film was melted and quenched alone by the learned potential PET-MAD, with every mass set to 25 u, and four hydrogens on each face, which extra anions balance (two H₂O in an oxide). Restraints kept it within 21 Å, the anions apart, and each hydrogen on an anion near its face. That potential, with D3's dispersion, laid the sheet on the film and set the stack's height. Then r²SCAN+rVV10 relaxed its atoms for up to about eight steps at Γ, and r²SCAN at one other k-point lined up the sheet and the film's middle by the potentials at their atoms. The insulator's edges are medians over 6 cells of the glass alone, which PET-MAD quenched and r²SCAN relaxed. They are from PBE0 with 1/ε∞ of exact exchange, in one snapshot of PET-MAD's zero-point and 300 K vibrations. The sheet is cut from the 2H crystal, as r²SCAN+rVV10 relaxes that. Its edges are the free sheet's in HSE06, each moved as spin–orbit coupling moves r²SCAN's. The code is our DFT code, but for the crystal, the spin–orbit shifts and the glass's ε∞, which are VASP's.", "check_against_measurements": {"summary": "This method failed its check, against 20 barriers for holes by photoemission on MoS₂ and WS₂ of one or more layers. A change of insulator was 1.31 eV off (root mean square), where 0.5 was allowed and predicting no change gives 1.28. The values were 1.0 eV off, and the worst, one each of TiO₂ and ZnO, 2.5 eV. Three changes of channel on silica were 0.95 eV off, against 0.57. Six conduction edges by internal photoemission were from 0.4 eV too low to 1.4 eV too high. These figures are from before hydrogen was tethered to the anions in the melt. The channel's gap, which the barrier for electrons subtracts, is unchecked, as are the density, the permittivity and the bonds.", "properties": {}}, "caveats": ["The barriers rest on the dipoles of the film's faces, which the potential and the assumed amount of hydrogen set, and the standard errors leave that out. The potential feels no long-range field, and nothing keeps a film unpolarised. So a stack's barriers are for the film's middle, between faces whose own can differ by 2 eV. An insulator that is grown on a sheet may meet it quite differently, and its screening of the sheet's gap isn't included.", "A stack has a gap if r²SCAN gives it over 0.3 eV at its one k-point. The others are averaged in, and the mean is unsound if they are the majority.", "By our own rule, a cell is partly crystallised if its cations' strongest Bragg peak is over half a perfect crystal's. Glassy ones have 0.15 to 0.4 of it, and some lie between.", "The hybrid's gaps of these glasses can miss those of real films by about 2 eV either way. Silica's is 9.9 eV against a measured 8.9 (Afanas'ev and Stesmans, 2000).", "The quick quench leaves defects in some films, such as molecules of water, or silicon with under four anions."], "against_photoemission": "This very pair wasn't compared. In the check's Al₂O₃ on monolayer MoS₂, the insulator's conduction edge over the channel's valence edge is 0.31 eV above one group's measured value, and the barrier for holes is 0.61 eV below one group's measured value. In the check's Al₂O₃ on multilayer MoS₂, the barrier for holes is within 0.1 eV of the median of 2 series of measurements (whose values span 0.0 eV). In the check's Al₀.₅₇Hf₀.₄₃O₁.₇₂ on multilayer MoS₂, the barrier for holes is 0.18 eV below one group's measured value. In the check's Al₀.₇₁Hf₀.₂₉O₁.₆₅ on multilayer MoS₂, the barrier for holes is 0.25 eV below one group's measured value. This design may miss by another amount.", "this_stack": {"electron_barrier_ev": 3.503, "hole_barrier_ev": -0.037, "r2scan_gap_at_one_k_point_ev": 0.598}, "mean_of_all_stacks": {"electron_barrier_ev": null, "hole_barrier_ev": null, "percent_with_a_gap": 31.25}, "partly_crystallised": false, "strongest_bragg_peak_of_the_cations": 0.204, "closest_pair_across_without_hydrogen": {"atoms": "S–O", "angstrom": 2.88}, "hydrogens_on_no_anion": 0, "oxygens_with_two_or_more_hydrogens": 0, "quench_ps": 13.8, "structure_from_learned_potential": {"lattice_angstrom": [[11.0, 0.0, 0.0], [-5.5, 9.526, 0.0], [0.0, 0.0, 27.26]], "sites_fractional": [["Mo", 0.162, 0.659, 0.0532], ["S", 0.8279, 0.3257, 0.9967], ["S", 0.8302, 0.3272, 0.1103], ["Mo", 0.3288, 0.9923, 0.0535], ["S", 0.9942, 0.6588, 0.9962], ["S", 0.9971, 0.6607, 0.1105], ["Mo", 0.1623, 0.1589, 0.0527], ["S", 0.829, 0.8261, 0.9963], ["S", 0.8307, 0.8276, 0.1105], ["Mo", 0.3285, 0.4924, 0.0531], ["S", 0.9953, 0.1589, 0.9957], ["S", 0.9968, 0.1607, 0.1094], ["Mo", 0.495, 0.8259, 0.0538], ["S", 0.1631, 0.4926, 0.9959], ["S", 0.1623, 0.4927, 0.11], ["Mo", 0.495, 0.3251, 0.0542], ["S", 0.1628, 0.9921, 0.9961], ["S", 0.163, 0.9931, 0.1099], ["Mo", 0.6636, 0.6602, 0.0539], ["S", 0.3305, 0.3266, 0.9963], ["S", 0.326, 0.3257, 0.11], ["Mo", 0.8299, 0.9929, 0.0534], ["S", 0.4963, 0.6597, 0.9968], ["S", 0.4948, 0.6585, 0.1104], ["Mo", 0.6619, 0.1597, 0.0541], ["S", 0.3293, 0.827, 0.997], ["S", 0.3279, 0.8255, 0.1106], ["Mo", 0.8308, 0.4932, 0.0539], ["S", 0.4957, 0.1595, 0.9969], ["S", 0.4941, 0.158, 0.1112], ["Mo", 0.9958, 0.826, 0.0532], ["S", 0.6629, 0.4908, 0.9984], ["S", 0.6649, 0.4945, 0.1105], ["Mo", 0.9959, 0.3264, 0.0528], ["S", 0.6627, 0.9936, 0.9973], ["S", 0.6625, 0.9924, 0.1107], ["O", 0.9275, 0.3233, 0.76], ["Ba", 0.879, 0.6019, 0.8532], ["Al", 0.9418, 0.7818, 0.4996], ["O", 0.6246, 0.8709, 0.4282], ["O", 0.801, 0.3357, 0.8693], ["Ba", 0.5215, 0.9484, 0.5914], ["O", 0.2338, 0.9095, 0.7558], ["O", 0.9535, 0.034, 0.7317], ["O", 0.1205, 0.5697, 0.409], ["O", 0.9157, 0.0779, 0.4504], ["Al", 0.4871, 0.3052, 0.4406], ["O", 0.9867, 0.8747, 0.8091], ["Al", 0.2697, 0.086, 0.5135], ["O", 0.2912, 0.4361, 0.3347], ["O", 0.8909, 0.5561, 0.3473], ["Al", 0.3203, 0.8399, 0.8667], ["Ba", 0.0194, 0.1783, 0.5409], ["O", 0.9072, 0.8105, 0.3289], ["O", 0.3291, 0.4385, 0.8363], ["Al", 0.2295, 0.9801, 0.6985], ["Al", 0.5368, 0.818, 0.7154], ["Al", 0.7588, 0.9291, 0.4719], ["O", 0.5073, 0.0172, 0.3589], ["O", 0.3727, 0.0308, 0.5475], ["Ba", 0.3843, 0.7512, 0.366], ["Ba", 0.5884, 0.9968, 0.251], ["O", 0.9256, 0.1157, 0.8317], ["Al", 0.9906, 0.7129, 0.3143], ["O", 0.6489, 0.4786, 0.797], ["Ba", 0.0735, 0.3818, 0.8484], ["Al", 0.5451, 0.1135, 0.6897], ["Al", 0.244, 0.5886, 0.6622], ["O", 0.702, 0.9675, 0.5295], ["Ba", 0.7682, 0.8112, 0.5871], ["O", 0.5683, 0.489, 0.3181], ["O", 0.5878, 0.2775, 0.3978], ["Ba", 0.4815, 0.5866, 0.2505], ["Ba", 0.8161, 0.4799, 0.62], ["O", 0.8757, 0.3281, 0.4171], ["Al", 0.1613, 0.434, 0.295], ["O", 0.1734, 0.8037, 0.3249], ["O", 0.6344, 0.8118, 0.3047], ["Ba", 0.4556, 0.3142, 0.8621], ["Al", 0.8078, 0.8584, 0.2898], ["O", 0.3288, 0.4896, 0.6658], ["Al", 0.6461, 0.4086, 0.7395], ["O", 0.0678, 0.5078, 0.6808], ["Al", 0.5111, 0.5638, 0.6572], ["Al", 0.1337, 0.6942, 0.4526], ["O", 0.502, 0.3773, 0.212], ["O", 0.0794, 0.6204, 0.7767], ["O", 0.0088, 0.3745, 0.3297], ["O", 0.3734, 0.0051, 0.6646], ["O", 0.4307, 0.4162, 0.4142], ["O", 0.0925, 0.9455, 0.5129], ["O", 0.3569, 0.7858, 0.8115], ["O", 0.3381, 0.1425, 0.4546], ["Al", 0.2493, 0.7527, 0.7618], ["Al", 0.5137, 0.176, 0.3443], ["O", 0.8219, 0.4939, 0.7169], ["O", 0.9709, 0.3989, 0.5738], ["Al", 0.0389, 0.0303, 0.6774], ["Al", 0.1974, 0.7462, 0.2636], ["O", 0.1907, 0.1287, 0.7996], ["Ba", 0.518, 0.0304, 0.4568], ["O", 0.3285, 0.8935, 0.2341], ["Ba", 0.7175, 0.6362, 0.3925], ["O", 0.2729, 0.2272, 0.5442], ["O", 0.9735, 0.7029, 0.4487], ["Al", 0.9645, 0.462, 0.3739], ["Al", 0.1404, 0.5257, 0.5517], ["Ba", 0.4177, 0.2502, 0.6145], ["O", 0.2228, 0.1364, 0.6875], ["O", 0.8986, 0.6854, 0.5558], ["O", 0.5586, 0.2246, 0.7375], ["O", 0.1242, 0.6463, 0.5143], ["O", 0.2712, 0.9653, 0.8594], ["O", 0.3583, 0.1976, 0.3384], ["Ba", 0.3096, 0.122, 0.241], ["O", 0.6068, 0.9995, 0.7052], ["O", 0.956, 0.0535, 0.628], ["O", 0.4916, 0.9067, 0.8917], ["O", 0.1416, 0.3152, 0.249], ["Ba", 0.1617, 0.9693, 0.3911], ["Ba", 0.1359, 0.3396, 0.4235], ["O", 0.2428, 0.6134, 0.275], ["O", 0.5879, 0.7484, 0.6653], ["Ba", 0.7407, 0.4472, 0.259], ["O", 0.1992, 0.4382, 0.5137], ["Ba", 0.7082, 0.109, 0.805], ["O", 0.5713, 0.5393, 0.6013], ["Al", 0.4116, 0.3799, 0.3489], ["O", 0.8937, 0.0427, 0.2878], ["Ba", 0.4565, 0.5122, 0.5166], ["O", 0.786, 0.7585, 0.2348], ["O", 0.7884, 0.7888, 0.4875], ["O", 0.5846, 0.2053, 0.2851], ["O", 0.2536, 0.643, 0.6006], ["Ba", 0.7884, 0.0963, 0.3673], ["O", 0.6521, 0.5723, 0.8936], ["O", 0.0543, 0.8747, 0.6741], ["O", 0.6135, 0.7946, 0.767], ["Al", 0.9733, 0.4871, 0.7359], ["O", 0.179, 0.6783, 0.8911], ["O", 0.645, 0.2059, 0.6376], ["Ba", 0.3043, 0.3553, 0.7477], ["O", 0.5615, 0.4748, 0.6999], ["Al", 0.9897, 0.1566, 0.24], ["O", 0.5886, 0.3863, 0.4923], ["Ba", 0.1519, 0.8178, 0.5881], ["Ba", 0.5194, 0.6878, 0.8492], ["O", 0.0523, 0.0581, 0.2067], ["O", 0.3392, 0.7274, 0.7099], ["Ba", 0.8845, 0.2148, 0.672], ["O", 0.2802, 0.8489, 0.4363], ["O", 0.8522, 0.1764, 0.2124], ["Ba", 0.8352, 0.4287, 0.4907], ["Al", 0.1757, 0.9641, 0.8095], ["Al", 0.0013, 0.0457, 0.7953], ["Ba", 0.8008, 0.7407, 0.7383], ["O", 0.0113, 0.6779, 0.2524], ["H", 0.881, 0.2439, 0.1865], ["H", 0.5015, 0.3801, 0.1768], ["H", 0.9805, 0.9638, 0.199], ["H", 0.8663, 0.7484, 0.2266], ["H", 0.1655, 0.6772, 0.926], ["H", 0.659, 0.5955, 0.9279], ["H", 0.78, 0.3077, 0.9031], ["H", 0.5153, 0.9411, 0.9246]]}, "structure_after_r2scan": {"lattice_angstrom": [[11.0, 0.0, 0.0], [-5.5, 9.526, 0.0], [0.0, 0.0, 27.26]], "sites_fractional": [["Mo", 0.1764, 0.6701, 0.0566], ["S", 0.8419, 0.3366, 0.9996], ["S", 0.8438, 0.337, 0.1138], ["Mo", 0.3425, 0.0026, 0.0568], ["S", 0.0087, 0.6698, 0.9994], ["S", 0.0111, 0.671, 0.1145], ["Mo", 0.1748, 0.169, 0.0559], ["S", 0.8428, 0.8363, 0.9994], ["S", 0.8437, 0.838, 0.1141], ["Mo", 0.3424, 0.5032, 0.0561], ["S", 0.0087, 0.1694, 0.9984], ["S", 0.01, 0.1709, 0.1133], ["Mo", 0.5087, 0.8363, 0.0565], ["S", 0.1761, 0.503, 0.999], ["S", 0.176, 0.5029, 0.1138], ["Mo", 0.5089, 0.3361, 0.0574], ["S", 0.176, 0.002, 0.9991], ["S", 0.1763, 0.0036, 0.1139], ["Mo", 0.6769, 0.6707, 0.0572], ["S", 0.3437, 0.3363, 0.999], ["S", 0.3386, 0.3353, 0.1131], ["Mo", 0.8432, 0.0037, 0.0566], ["S", 0.5103, 0.6703, 0.9992], ["S", 0.5085, 0.6694, 0.1141], ["Mo", 0.6756, 0.1697, 0.0571], ["S", 0.3426, 0.8372, 0.9995], ["S", 0.3423, 0.8359, 0.1144], ["Mo", 0.8442, 0.504, 0.0573], ["S", 0.5093, 0.1702, 0.9997], ["S", 0.5086, 0.1688, 0.1148], ["Mo", 0.0096, 0.8367, 0.0568], ["S", 0.6769, 0.5022, 0.0014], ["S", 0.678, 0.5047, 0.1146], ["Mo", 0.0097, 0.3363, 0.0561], ["S", 0.6761, 0.004, 0.9997], ["S", 0.6753, 0.0021, 0.1141], ["O", 0.9223, 0.3167, 0.759], ["Ba", 0.8577, 0.584, 0.8456], ["Al", 0.9426, 0.7818, 0.4989], ["O", 0.6243, 0.873, 0.4268], ["O", 0.7916, 0.3258, 0.8671], ["Ba", 0.5275, 0.9547, 0.5905], ["O", 0.2294, 0.9005, 0.7553], ["O", 0.9533, 0.0309, 0.7312], ["O", 0.1188, 0.5691, 0.4073], ["O", 0.9173, 0.0763, 0.4476], ["Al", 0.4833, 0.3052, 0.4378], ["O", 0.9825, 0.8664, 0.8081], ["Al", 0.2717, 0.0873, 0.5129], ["O", 0.284, 0.4333, 0.3302], ["O", 0.887, 0.5564, 0.3466], ["Al", 0.3294, 0.8423, 0.8658], ["Ba", 0.0186, 0.1746, 0.5397], ["O", 0.8972, 0.8082, 0.329], ["O", 0.321, 0.4297, 0.8351], ["Al", 0.2267, 0.9734, 0.6979], ["Al", 0.5345, 0.8146, 0.7147], ["Al", 0.7596, 0.9298, 0.4701], ["O", 0.5037, 0.0153, 0.3558], ["O", 0.3762, 0.0331, 0.5462], ["Ba", 0.3804, 0.7501, 0.365], ["Ba", 0.5764, 0.9928, 0.2525], ["O", 0.9236, 0.1076, 0.8318], ["Al", 0.984, 0.7144, 0.3139], ["O", 0.6273, 0.4698, 0.7955], ["Ba", 0.0658, 0.3747, 0.8443], ["Al", 0.5427, 0.1106, 0.6898], ["Al", 0.2415, 0.5845, 0.6615], ["O", 0.7057, 0.97, 0.528], ["Ba", 0.766, 0.8086, 0.5852], ["O", 0.5609, 0.4878, 0.3169], ["O", 0.5821, 0.2769, 0.3942], ["Ba", 0.4717, 0.5854, 0.2508], ["Ba", 0.8218, 0.4857, 0.622], ["O", 0.8712, 0.3289, 0.4168], ["Al", 0.151, 0.4322, 0.2924], ["O", 0.1675, 0.8083, 0.3226], ["O", 0.624, 0.8099, 0.3029], ["Ba", 0.4386, 0.2946, 0.8586], ["Al", 0.7975, 0.8546, 0.2897], ["O", 0.3265, 0.485, 0.6651], ["Al", 0.6416, 0.4049, 0.7388], ["O", 0.0652, 0.5071, 0.6806], ["Al", 0.509, 0.5611, 0.6553], ["Al", 0.1321, 0.6919, 0.4518], ["O", 0.4929, 0.3748, 0.212], ["O", 0.0849, 0.6102, 0.7787], ["O", 0.0005, 0.3727, 0.3282], ["O", 0.372, 0.001, 0.664], ["O", 0.4219, 0.4135, 0.4119], ["O", 0.0948, 0.9458, 0.5111], ["O", 0.3656, 0.7909, 0.8101], ["O", 0.3378, 0.1425, 0.4537], ["Al", 0.2508, 0.7477, 0.7618], ["Al", 0.5028, 0.171, 0.3425], ["O", 0.8228, 0.4968, 0.722], ["O", 0.9676, 0.3969, 0.5746], ["Al", 0.0375, 0.0263, 0.6765], ["Al", 0.1872, 0.7456, 0.2617], ["O", 0.1889, 0.1205, 0.7995], ["Ba", 0.5168, 0.0312, 0.4557], ["O", 0.3165, 0.8907, 0.2301], ["Ba", 0.7136, 0.6291, 0.395], ["O", 0.2745, 0.2274, 0.5438], ["O", 0.9726, 0.7018, 0.4479], ["Al", 0.9604, 0.4618, 0.3733], ["Al", 0.1363, 0.5214, 0.5512], ["Ba", 0.4184, 0.2489, 0.6147], ["O", 0.2214, 0.131, 0.687], ["O", 0.9004, 0.6875, 0.5554], ["O", 0.5533, 0.2207, 0.7376], ["O", 0.1222, 0.6429, 0.5134], ["O", 0.2692, 0.9596, 0.8593], ["O", 0.3472, 0.1938, 0.3377], ["Ba", 0.2991, 0.1194, 0.2434], ["O", 0.605, 0.9966, 0.7051], ["O", 0.9536, 0.049, 0.6272], ["O", 0.5035, 0.917, 0.8897], ["O", 0.1268, 0.3139, 0.2453], ["Ba", 0.1518, 0.9665, 0.3935], ["Ba", 0.1319, 0.3377, 0.4215], ["O", 0.2319, 0.6122, 0.2728], ["O", 0.5873, 0.7449, 0.6653], ["Ba", 0.7295, 0.4457, 0.2614], ["O", 0.1913, 0.4324, 0.5122], ["Ba", 0.7015, 0.0916, 0.8029], ["O", 0.5692, 0.5379, 0.5993], ["Al", 0.4034, 0.378, 0.347], ["O", 0.8857, 0.039, 0.2862], ["Ba", 0.4492, 0.5068, 0.5158], ["O", 0.7823, 0.7585, 0.234], ["O", 0.7906, 0.7906, 0.4861], ["O", 0.5667, 0.2003, 0.2821], ["O", 0.2514, 0.6379, 0.5998], ["Ba", 0.7835, 0.0975, 0.3668], ["O", 0.6382, 0.552, 0.8939], ["O", 0.0513, 0.8693, 0.6734], ["O", 0.6125, 0.793, 0.7665], ["Al", 0.9736, 0.4833, 0.7365], ["O", 0.2021, 0.6782, 0.8925], ["O", 0.645, 0.2072, 0.6385], ["Ba", 0.3103, 0.3502, 0.7461], ["O", 0.5636, 0.4714, 0.6965], ["Al", 0.9782, 0.152, 0.2381], ["O", 0.5897, 0.3942, 0.4874], ["Ba", 0.1554, 0.818, 0.5865], ["Ba", 0.5131, 0.6755, 0.8473], ["O", 0.0377, 0.0512, 0.2038], ["O", 0.3383, 0.7225, 0.7094], ["Ba", 0.8827, 0.2115, 0.6705], ["O", 0.2786, 0.8471, 0.4355], ["O", 0.8398, 0.1697, 0.2095], ["Ba", 0.8327, 0.4267, 0.4918], ["Al", 0.1709, 0.9542, 0.8091], ["Al", 0.9996, 0.0393, 0.7948], ["Ba", 0.7966, 0.7413, 0.734], ["O", 0.0007, 0.6791, 0.2512], ["H", 0.8757, 0.2575, 0.1925], ["H", 0.4964, 0.3795, 0.1768], ["H", 0.9673, 0.9527, 0.2038], ["H", 0.8613, 0.7426, 0.2293], ["H", 0.1799, 0.6796, 0.9265], ["H", 0.6492, 0.5762, 0.9281], ["H", 0.7683, 0.2933, 0.9005], ["H", 0.5296, 0.9554, 0.9221]]}, "definitions": "The barrier for holes is the channel's valence edge less the insulator's, and that for electrons is the insulator's conduction edge less the channel's. By our own rule, the glass's valence edge passes over one filled level for every 20 anions, which in oxides usually puts it 0.2 to 0.7 eV under the highest, and with nitrogen can put it further. Its conduction edge passes over up to as many empty levels that are spread over fewer than ten atoms.", "notes_on_the_results": {"why_null": "Most of this design's stacks have no gap, so charge can cross their interfaces and pin the line-up. The mean barriers are left null, as are those of each stack with no gap."}, "run_times": ["r²SCAN and HSE06 on the channel in our DFT code, 2 runs (3 to 12 atoms): 8 to 30 s each on 16 vCPUs (AMD EPYC, Intel Xeon).", "melt, quench and vibrations of the glass with PET-MAD, 6 runs (108 atoms): 2,791 to 3,076 s each on 4 vCPUs (AMD EPYC).", "r²SCAN relaxation of the glass in our DFT code, 6 runs (108 atoms): 156 to 1,293 s each on 16 vCPUs (AMD EPYC, Intel Xeon).", "levels of the glass in our DFT code, once with HSE06 and twice with dielectric-dependent PBE0, 6 runs (108 atoms): 213 to 535 s each on 16 vCPUs (AMD EPYC, Intel Xeon).", "melt and quench of the film with PET-MAD, 16 runs (129 atoms): 1,445 to 2,740 s each on 4 vCPUs (AMD EPYC, Intel Xeon).", "relaxation of the sheet on the film with PET-MAD and D3, 16 runs (165 atoms): 342 to 574 s each on 4 vCPUs (AMD EPYC).", "r²SCAN+rVV10 relaxation of the stack in our DFT code, 16 runs (165 atoms): 87 to 425 s each on 16 vCPUs (AMD EPYC, Intel Xeon)."]}